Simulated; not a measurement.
{"formula": "Tl2MnZr2Se6", "space_group": "C2/m", "property": "magnetic ordering temperature, exchange couplings and magnons", "method": {"name": "r²SCAN+rVV10 fit to collinear orders' energies, with a classical Monte Carlo", "program": "The DFT code and UppASD 6.0.2", "known_error": "On insulators in our tests, it came within a quarter of the measured ordering temperature for 8 of 17, and was mostly too high."}, "notes": ["These values belong to the calculated collinear order, which may well not be the real one, and another order would have others.", "The couplings are from the energies of collinear orders, with the relaxed crystal held. 10 runs were made, in cells of up to 22 atoms. The k-meshes have 16 to 20 points.", "The Curie–Weiss temperature is much rougher than an ordering temperature, and can have the wrong sign where couplings compete.", "With the same couplings, quantum spins S would have mean-field and Curie–Weiss temperatures (S + 1)/S times as large as these classical ones.", "For Cr, Mn, Fe and Ni, r²SCAN's couplings are about 1.2 to 2.2 times too strong (judging by Alaei et al., arXiv:2504.15764). Classical spins order too low, which partly hides that in the temperature.", "The values leave out spin–orbit coupling.", "The remaining notes are on the crystal's structure and ground state.", "Without a U, the gap in r²SCAN+rVV10 of a compound with moments on an open d shell can be several times too narrow.", "r²SCAN+rVV10 can choose the wrong magnetic order, or give one to a crystal that really has none."], "caution": "Some of these results are doubtful; see the notes after them.", "values": {"neel_temperature_K": null}, "structure": {"cell": {"a": 6.684, "b": 11.551, "c": 8.052, "beta": 105.96}, "sites": [["Tl", "4g", 0, 0.1663, 0], ["Mn", "2c", 0, 0, 0.5], ["Zr", "4h", 0, 0.3324, 0.5], ["Se", "4i", 0.2718, 0, 0.3027], ["Se", "8j", 0.235, 0.1669, 0.6984]], "relaxed_in": "r²SCAN+rVV10", "starting_structure": "a calculated one from the Alexandria database"}, "ground_state": {"method": "r²SCAN+rVV10", "program": "dft", "energy_above_hull_meV_per_atom": 12, "magnetic_order": "antiferromagnetic"}, "notes_on_the_results": {"notes": ["The fit is too poor for any of the figures below to be given as a value. Such a misfit comes from couplings of more than two spins, from orbitals that are filled differently in different orders, or from longer couplings than could be fitted.", "They are fitted to E = −Σ J e·e over pairs of unit vectors, so a positive J favours parallel spins. There are 4 couplings, out to 8.9 Å, which take in those of longer bonds. Of the couplings, 2 are too small to tell from none, and taken as none. The fit misses the energies by 0.34 meV per spin, where those energies span 5.3 meV per spin. The spins are Mn 5.0 μB, by the orders' net moments.", "The chief couplings in meV, each with the first atom's number of such neighbours and how their spins lie: Mn–Mn −2.23 (2 at 6.68 Å, opposed), −0.20 (4 at 6.68 Å, half opposed).", "All of one atom's couplings add up to: Mn +4.45 meV. In such a sum each counts as positive where it favours this order. In the model, parallel spins lie 4.8 meV per spin above this order, with the structure held.", "Cooled in UppASD, the model ends in a spiral or canted state, 0.01 meV per spin below this order. That gain is 0.3% of the cooled state's energy. In that state the Mn–Mn pairs at 6.68 Å that are opposed in this order have a mean cosine of −0.62, and the Mn–Mn pairs at 6.68 Å that are parallel in this order have a mean cosine of +0.17. The gain is under twice what the fit misses its own energies by, so it doesn't show which state is really lower.", "In a classical Monte Carlo (UppASD) the cooled state orders at 1.0 K, against 17 K in mean field. That state isn't the collinear order that was calculated. In two directions or three the order has next to no stiffness against a slow twist, since its couplings are weak there, or cancel. The Monte Carlo's figure then rests on what little holds the order together, and on the shape of the sample that was simulated, so it isn't given as a value. Whether and where the real crystal orders would also depend on quantum fluctuations and on the anisotropy, which is left out. The Curie–Weiss temperature is −20 K for these classical spins."]}, "run_times": {"this_property": ["r²SCAN+rVV10 single point, 10 runs (22 atoms, spin-polarised): from 7 s (18 k-points) to 36 s (16 k-points) on 16 vCPUs, summing to 3.1 min.", "UppASD, classical Heisenberg Monte Carlo temperature scan with the model's ground state and spin waves (2 spins and 6 couplings per cell, supercells of some thousands of spins): 30 s on 16 vCPUs (AMD EPYC).", "Together these used 58 vCPU-minutes."]}}